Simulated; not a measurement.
{"formula": "Mg2CoRuGe2", "space_group": "Ibam", "property": "Bader charges", "method": {"name": "r²SCAN, with Bader's analysis of the density", "program": "our DFT code", "known_error": "In our tests on over 100 crystals, our DFT code's and VASP's mean charges of an element differed by 0.01 e in the median, and by about 0.3 e at most, in perchlorates, where our DFT code's match a calculation with all the electrons."}, "notes": ["A Bader charge is not an oxidation state: in a salt it's usually smaller, and in an alloy it also counts how the atoms share the space.", "Our own script averages the atoms' charges, and gives any maximum of the density on a bond between two like atoms of a non-metal or metalloid to those atoms.", "Electrons between the atoms, as in an electride, count as an atom's unless the density has a maximum there.", "The remaining notes are on the crystal's structure and ground state.", "r²SCAN puts the magnetic metals Cr, Fe and Co too low in energy beside many of their compounds, so one that has been made can seem unstable, most of all where that element is among its competing phases.", "r²SCAN can give a metal moments that are too large, or that the real one lacks, and can choose the wrong order."], "values": {"mean_charges_e": {"Mg": 1.59, "Co": -0.45, "Ru": -0.97, "Ge": -0.88}, "mean_basin_volumes_Å3": {"Mg": 6.4, "Co": 14.6, "Ru": 20.1, "Ge": 25.4}}, "structure": {"cell": {"a": 5.678, "b": 11.891, "c": 5.821}, "sites": [["Mg", "8j", 0.2489, 0.1569, 0], ["Co", "4a", 0, 0, 0.25], ["Ru", "4b", 0.5, 0, 0.25], ["Ge", "8j", 0.2403, 0.8892, 0]], "relaxed_in": "r²SCAN", "starting_structure": "a calculated one from the Alexandria database"}, "ground_state": {"method": "r²SCAN", "program": "our DFT code", "energy_above_hull_meV_per_atom": 2, "magnetic_order": "antiferromagnetic"}, "run_times": {"this_property": ["Our DFT code, r²SCAN single point with Bader charges (24 atoms, 288 k-points, spin-polarised): 3.0 min on 16 vCPUs (AMD EPYC)."]}}